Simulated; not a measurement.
{"formula": "LaCu2", "space_group": "P6/mmm", "property": "the formation energy and the cohesive energy", "method": {"name": "the RPA on formation and cohesion, starting from the crystal as relaxed in r²SCAN", "program": "VASP 6.6.1", "as_run": ["VASP calculated the energy by the RPA, with exact exchange, on r²SCAN's orbitals, for the structure that r²SCAN relaxed, and moved no atom."], "by_quantity": ["formation energy: RPA"], "in_general": "Exact exchange plus correlation in the random-phase approximation (RPA), on r²SCAN's orbitals, for the relaxed crystal, its elements and most free atoms, without vibrations. It takes metals and magnets. In our tests it missed 41 measured formation enthalpies by 0.05 eV per atom on average, and r²SCAN by 0.07. Twelve light insulators' cohesive energies were 0.1 to 0.4 eV per atom below the measurements in Goldzak et al. (2022). VASP gives the exchange and correlation energies. In a second check, our DFT code repeats them for the crystal and most elements, but no free atom. Our own scripts combine and extrapolate runs with several cutoffs, k-meshes, boxes and frozen cores.", "caveats": ["The error is judged from the changes with the k-mesh and from tests against a second program. It leaves out the RPA's own error.", "The RPA's orbitals, r²SCAN's and not PBEsol's, were chosen here partly because they matched measured energies and volumes slightly better, in tests that may have included this crystal."]}, "notes": ["VASP calculated the energy by the RPA, with exact exchange, on r²SCAN's orbitals, for the structure that r²SCAN relaxed, and moved no atom.", "The error is judged from the changes with the k-mesh and from tests against a second program. It leaves out the RPA's own error. Between two forms of one formula the elements cancel, which usually leaves an error of 0.01 to 0.025 eV per atom. The calculations went as far as 128 k-points for LaCu₂."], "structure": {"cell": {"a": 4.297, "c": 3.872}, "sites": [["La", "1a", 0, 0, 0], ["Cu", "2d", "1/3", "2/3", 0.5]], "relaxed_in": "r²SCAN", "starting_structure": "a measured one from the Crystallography Open Database"}, "values": {"formation_energy_by_the_RPA_in_eV_per_atom": -0.19, "cohesive_energy_by_the_RPA_in_eV_per_atom": null}, "notes_on_the_results": {"notes": ["Formation energy by the RPA: −0.19 ± 0.03 eV per atom, from double hcp La (space group P6_3/mmc) and fcc Cu (space group Fm-3m), whose energies were found beforehand. Solid La and Cu are as r²SCAN+rVV10 relaxed them.", "r²SCAN itself gives a formation energy of −0.195 eV per atom.", "There is no cohesive energy by the RPA, since this set-up has no energy for a free atom of La. r²SCAN itself gives a cohesive energy of 4.10 eV per atom."], "on_the_method": {"uncertainty_of_the_calculation": {"formation energy": "0.03 eV per atom"}}}, "run_times": {"this_calculation": ["Choice of k-meshes: 1 s on 4 vCPUs (AMD EPYC).", "VASP, r²SCAN ground state (3 atoms, 18×18×18 k-mesh): 3.6 min on 16 vCPUs (AMD EPYC).", "VASP, RPA@r²SCAN total energy with its ground state (3 atoms, 20 k-points, 540 eV cutoff, all bands, 360 eV response cutoff): 12 min on 32 vCPUs (AMD EPYC).", "VASP, RPA@r²SCAN total energy at reduced cutoffs with its ground state, 2 runs (3 atoms, 400 eV cutoff, bands to 186 eV, 127 eV response cutoff): 57 s (20 k-points) and 3.0 min (63 k-points) on 16 vCPUs (AMD EPYC).", "VASP, RPA@r²SCAN total energy at reduced cutoffs with its ground state (3 atoms, 128 k-points, 400 eV cutoff, bands to 186 eV, 127 eV response cutoff): 9.7 min on 32 vCPUs (Intel Xeon).", "Together these used 14 vCPU-hours."]}}